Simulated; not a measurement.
{"formula": "CoPd12Pt3", "space_group": "P4/mmm", "property": "plasma frequency and Fermi velocity", "method": {"name": "r²SCAN", "program": "The DFT code and BoltzTraP2 26.3.1", "known_error": "In our tests on 28 metals, its plasma frequencies missed the measured ones by 13% in the median and were mostly too high, most of all in the magnets Fe and FeSn, at 1.7 and 2.6 times the measured."}, "notes": ["The sums over the Fermi surface are at 300 K, without spin–orbit coupling. The plasma frequency is Drude's, unscreened. All electrons are taken to have one mean free path λ, which isn't calculated. Correlations that make electrons heavier are left out.", "These are the figures of the magnetic order that is given, and can change much with that order.", "The remaining notes are on the crystal's structure and ground state.", "r²SCAN puts the magnetic metals Cr, Fe and Co too low in energy beside many of their compounds, so one that has been made can seem unstable, most of all where that element is among its competing phases.", "r²SCAN can give a metal moments that are too large, or that the real one lacks, and can choose the wrong order."], "caution": "Some of these results are doubtful; see the notes after them.", "structure": {"cell": {"a": 3.906, "c": 15.546}, "sites": [["Co", "1a", 0, 0, 0], ["Pd", "1c", 0.5, 0.5, 0], ["Pd", "1d", 0.5, 0.5, 0.5], ["Pd", "2h", 0.5, 0.5, 0.246], ["Pd", "4i", 0, 0.5, 0.1191], ["Pd", "4i", 0, 0.5, 0.3734], ["Pt", "1b", 0, 0, 0.5], ["Pt", "2g", 0, 0, 0.2471]], "relaxed_in": "r²SCAN", "starting_structure": "a calculated one from the Alexandria database"}, "values": {"plasma_frequency_eV": 5.51, "rms_fermi_velocity_1e5_m_per_s": 3.67, "resistivity_times_mean_free_path_1e-16_ohm_m2": 7.64, "lowest_plasma_frequency_eV": 5.23, "highest_plasma_frequency_eV": 5.65, "resistivity_times_mean_free_path_along_best_axis_1e-16_ohm_m2": 7.28, "resistivity_times_mean_free_path_along_worst_axis_1e-16_ohm_m2": 8.48, "spin_polarisation_of_current_percent": 5}, "ground_state": {"method": "r²SCAN", "program": "dft", "energy_above_hull_meV_per_atom": 21, "magnetic_order": "ferromagnetic"}, "notes_on_the_results": {"notes": ["The plasma frequency is 5.65 eV in the ab plane and 5.23 along c, with a root mean square of 5.51.", "The resistivity times λ is 7.28 × 10⁻¹⁶ Ω m² in the ab plane and 8.48 along c, with a harmonic mean of 7.64.", "The mean plasma frequency is 3.99 eV for the majority spin and 3.81 eV for the minority spin, which add in squares. In these sums the two spins have 0.29 and 0.99 states per eV and atom, with root-mean-square velocities of 5.54 and 2.89 × 10⁵ m/s. With one relaxation time, the current's spin polarisation is 5%, in favour of the majority spin.", "A check of the slopes at some points suggests that the interpolation makes the plasma frequency about 4% too low."]}, "run_times": {"this_property": ["r²SCAN single point with band energies, 82 runs (16 atoms, 864 k-points, spin-polarised): from 39 s to 3.5 min (both of those: bands at 252 k-points) on 16 vCPUs, summing to 2.8 h.", "BoltzTraP2, band interpolation and Boltzmann transport, 5 runs (16 atoms): from 12 s (39 bands, 44 irreducible k-points) to 38 s (40 bands, 1,467 irreducible k-points) on 4 vCPUs (AMD EPYC), summing to 1.8 min.", "BoltzTraP2, band interpolation and Boltzmann transport, 2 runs (16 atoms, 40 bands): 2.1 min (3,876 irreducible k-points) and 11 min (10,584 irreducible k-points) on 32 vCPUs.", "Together these used 52 vCPU-hours."]}}